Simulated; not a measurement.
{"formula": "Ba8Bi5At", "space_group": "I-4", "property": "orbital make-up of the electronic states", "method": {"name": "r²SCAN+rVV10, with Löwdin's projections of the states", "program": "our DFT code", "known_error": "In our tests on 61 crystals, our DFT code and VASP agreed within 0.05 eV on a centre and 1 point on a share nine times in ten, but another choice of orbitals often changes a share by 10 to 60% of itself, and typically moves a centre by 0.1 eV, or by 0.3 for an early metal's d and 0.7 for a metal's p."}, "notes": ["Our DFT code projects the states on free atoms' orbitals, made orthogonal by Löwdin's method, and our own script averages over energy, so counts and shares are approximate.", "A shell's centre is the mean energy of the middle 80% of its filled states, over all its element's atoms, and its marks are the means around their 10% and 90% points. Its count includes its share of the bonds, so a formally empty shell has one too.", "Energies are from the valence-band top, and states are counted down to −17 eV. A shell may have gaps between its marks, so its centre is a mean and needn't be a level. Weight in a distant band can pull a mark far out, and the centre too.", "The shares of the highest filled and the lowest empty state are means over any states that are degenerate with them. Those within 0.3 eV can differ, since a flatter band nearby can outweigh that state.", "The rest of the states lies in shells that aren't named, such as most elements' outer s, or in no orbital, as between the atoms. Most metals' empty p shells aren't projected on, so their neighbours' counts and shares take in part of that weight.", "The empty d shell of Ba is projected on for the shares, and not for the counts.", "The d shell of Ba is wide enough to take in part of the neighbours' states, so its weight in the filled states can be too high.", "These states are calculated without spin–orbit coupling, which would split At 6p, Ba 5p and Bi 6p, and could mix or swap the make-up of the band edges.", "The remaining notes are on the crystal's structure and ground state.", "Nearly all the compounds of At from which the hull is built are copies of like elements' compounds, so a missing competing phase is likelier than usual.", "Spin–orbit coupling, left out unless a result names it, is strong in At. In our r²SCAN tests it raised four astatides' formation energies by 0.2 eV per At atom, lowered KAtF₄'s by as much, and narrowed the astatides' gaps by up to 0.9 eV.", "The ground state's two gaps alone don't show whether spin–orbit coupling has inverted the bands.", "Without spin–orbit coupling, the gap in r²SCAN+rVV10 of a compound of Pb, Bi or Po can be far wider than the real one, as it is in PbTe and Bi₂Te₃.", "With spin–orbit coupling a gap in r²SCAN+rVV10 is usually too narrow, unless the bands are inverted, so it needn't be nearer the real one than the gap without."], "structure": {"cell": {"a": 10.651, "c": 10.618}, "sites": [["Ba", "8g", 0.0727, 0.315, 0.9353], ["Ba", "8g", 0.077, 0.1658, 0.3038], ["Bi", "2a", 0, 0, 0], ["Bi", "8g", 0.1309, 0.2481, 0.6202], ["At", "2c", 0, 0.5, 0.25]], "relaxed_in": "r²SCAN+rVV10", "starting_structure": "a guess, made by putting other elements into another crystal's structure, with its cell estimated from like compounds, by learned potentials and a fit to DFT's volumes"}, "values": {"filled_shells": {"Ba 5p": {"electrons_per_atom": 6.0, "centre_eV": -13.73, "lower_mark_eV": -14.0, "upper_mark_eV": -13.5}, "Bi 6s": {"electrons_per_atom": 1.8, "centre_eV": -9.44, "lower_mark_eV": -9.9, "upper_mark_eV": -9.3}, "Bi 6p": {"electrons_per_atom": 4.9, "centre_eV": -0.95, "lower_mark_eV": -1.7, "upper_mark_eV": -0.3}, "At 6p": {"electrons_per_atom": 5.7, "centre_eV": -4.16, "lower_mark_eV": null, "upper_mark_eV": -3.9}}, "shares_within_0.3_eV_of_the_valence_band_top_percent": {"Bi 6p": 71, "Ba 5d": 23, "At 6p": 1, "the rest": 4}, "shares_within_0.3_eV_of_the_conduction_band_bottom_percent": {"Ba 5d": 88, "Bi 6p": 3, "Bi 6s": 1, "the rest": 8}, "shares_of_the_highest_filled_state_percent": {"Bi 6p": 77, "Ba 5d": 16, "At 6p": 3, "the rest": 4}, "shares_of_the_lowest_empty_state_percent": {"Ba 5d": 80, "Bi 6s": 3, "the rest": 17}}, "ground_state": {"method": "r²SCAN+rVV10", "program": "our DFT code", "energy_above_hull_meV_per_atom": 0, "magnetic_order": "none"}, "notes_on_the_results": {"notes": ["Part of At 6p lies far down, among the s bands, which pull its lower mark down to −4.2 eV, so that isn't given as a value.", "The highest energy at which Ba 5p holds most of the states is −13.48 eV, and the next band begins 3.70 eV above that."]}, "run_times": {"this_property": ["Our DFT code, r²SCAN+rVV10 single point with density of states, 2 runs (14 atoms, 4×4×4 k-mesh, 8×8×8 k-mesh for the density of states): 68 s to 2.5 min each on 16 vCPUs.", "Of these, the runs added for the analysis of the shells (methods run: r²SCAN+rVV10) used 18 vCPU-minutes.", "Of these, the runs added for the analysis of the band edges (methods run: r²SCAN+rVV10) used 40 vCPU-minutes.", "A calculation may also rest on runs that weren't added for it."]}}